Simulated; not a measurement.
{"molecule": "Sc(NMe2)3", "what": "How tris(dimethylamido)scandium ionises, takes up an electron and breaks into ions, in the gas", "formula": "C6H18N3Sc", "ligands": {"NMe2": "dimethylamido"}, "about": "Each species is calculated as one molecule in vacuum, in its lowest form found. Molecules are chosen to fill series, and some have never been made.", "series": ["The ions of M(NMe2)3, in the gas", "The ions of Sc(NMe2)2X, in the gas", "The ions of ScX3, in the gas", "The ions of ScH₃₋ₙ(NMe2)ₙ, in the gas", "The ions of ScCl₃₋ₙ(NMe2)ₙ, in the gas", "The ions of Sc(NH2)₃₋ₙ(NMe2)ₙ, in the gas", "The ions of Sc(NMe2)₃₋ₙ(OH)ₙ, in the gas", "Ions by the loss of NMe2 from M(NMe2)3, in the gas", "Ions by the loss of NMe2 from Sc(NMe2)2X, in the gas", "Ions by the loss of X from Sc(NMe2)2X, in the gas", "Ions by the loss of X from ScX3, in the gas"], "method": {"program": "PySCF 2.15.1, with density fitting. Our own code converges most of its orbitals, by direct minimisation, moves the atoms, and does some of its sums in a faster order.", "structures": "Relaxed in ωB97X-D3(BJ) and def2-TZVP (def2-SVP on C and H past 12 atoms), with core potentials beyond Kr, and with diffuse s and p functions for an anion. Differences of its forces gave the harmonic vibrations. Hirshfeld's charges and spins rest on spherical, spin-restricted Hartree–Fock atoms in their ground configurations, with fractional fillings.", "search": "A neutral's shapes, conformers and spins were searched with the learned potential OrbMol-v2, and then with DFT. Each ion was relaxed in its likely spins, first in def2-SVP, from the neutral's structure, from forms that the potential proposed and, with up to 8 atoms, from stretched and bent ones. NMe2⁺ also started with a hydrogen moved on to the radical's N, O or S. An ion is given in the lowest form that any start reached, even if its bonds changed. Other isomers weren't searched for, and may lie lower.", "energies": "Differences of single points on those structures, with all electrons and scalar relativity (X2C), in x2c-TZVPPall with diffuse s, p and d functions (on H, x2c-TZVPall with a diffuse s). Each electronic state is the lowest found in ωB97X-D3(BJ), and the other methods start from it. Open shells are unrestricted, and so is a singlet where that was found to lower it. The main method is ωB97M-V, whose VV10 term is added after convergence, and B2GP-PLYP is a double hybrid. Each species has the spin that is lowest in ωB97M-V, unless all three other functionals put another lower. PBE0, and r²SCAN more so, tend to spread a hole or an extra electron too widely, which makes such ions too stable. An anion counts only if it holds its electron, in ωB97M-V and at its own structure, since the energy of one that doesn't depends on the basis.", "shared_terms": "Every method's value includes the same spin–orbit shift, from two-component X2C with Boettger's screening, in a split-valence basis, with 30% exact and 70% non-collinear Slater exchange, whose spin part is scaled where a transition metal's spin would otherwise change. In tests that scaling itself lowered a state by up to 0.14 eV (2% of an ionisation energy), and which states had it isn't recorded. The shift can also miss much of a degenerate level's lowering, which matters most in small radicals of heavy metals. Adiabatic values and thresholds are for 0 K, with the same unscaled zero-point energies. Vertical ones have none. An affinity is positive where the anion lies below the neutral.", "neutrals_whose_search_was_refined_in_PBE0-D3(BJ)_in_dft": ["Sc(NMe2)3", "Sc(NMe2)2", "NMe2"]}, "checks_against_measurements": ["On 24 measured vertical ionisation energies of transition metals' compounds (d⁰ and d¹⁰ halides and oxides, metallocenes and two carbonyls), ωB97M-V is off by a mean of 0.22 eV (2.3%), which passes the limit of 5% that was set beforehand, as do its trends. It had no case like this one, so this counts as unchecked.", "On 23 measured adiabatic ionisation energies of transition metals' compounds (small oxides, carbonyls, Cp compounds and three monofluorides), ωB97M-V is off by a mean of 0.22 eV (2.9%), which passes the limit of 5% that was set beforehand, as do its trends. It had no case like this one, so this counts as unchecked.", "On 36 measured adiabatic electron affinities of transition metals' compounds (mostly oxides and carbonyls, with only two halides), ωB97M-V is off by a mean of 0.20 eV (9.8%), which passes the limit of 12% that was set beforehand, as do its trends. It had no case like this one, so this counts as unchecked.", "On 14 measured vertical detachment energies (two thirds of them of metal halides' closed-shell anions), ωB97M-V is off by a mean of 0.13 eV (2.7%), but that is too few to judge. It gave no value for 1 more. Its mean signed error is -2.0%, and its largest is 0.22 eV. Its differences between related molecules are 17% off, and 5 of the 5 that are clearly not zero have the right sign. The other methods' mean errors are PBE0-D3(BJ) 11.1% on 14, r²SCAN-D4 15.0% on 14, B2GP-PLYP-D3(BJ) 5.4% on 14, CCSD(T) 1.2% on 14.", "On 16 measured thresholds of dissociative ionisation (of halomethanes, three hydrides and three carbonyls), ωB97M-V is off by a mean of 0.25 eV (2.1%), which passes the limit of 3% that was set beforehand, as do its trends. It had no case like this one, so this counts as unchecked.", "Vertical affinities and the other thresholds have no check of their own."], "check_of_the_search": "120 of these molecules, of up to 25 atoms, were drawn at random and calculated again from other starts, with twice the search. Of 63 main-group ones, 59 kept their ionisation energies and adiabatic affinity within 0.05 eV (about 0.5% of an ionisation energy), and in 1 a value changed by over 0.2 eV or only one search found the ion. Of 57 with a transition metal, 54 kept their ionisation energies and adiabatic affinity within 0.05 eV (about 0.5% of an ionisation energy), and in none a value changed by over 0.2 eV or only one search found the ion.", "check_in_a_second_code": "Psi4 1.11 repeated ωB97M-V's single points for 56 small molecules drawn at random, from its own first guess and with no search for the electronic state. Of 99 adiabatic ionisation energies and affinities, 88 agree within 0.02 eV (about 0.2% of an ionisation energy, or 1% of an affinity), and 9 differ by over 0.1 eV. In 8 of those Psi4's total energies are the higher, as they would be if it stopped in a higher state. The median difference is 0.3 meV. ", "ionisation": {"vertical_ionisation_energy": {"eV": {"ωB97M-V": 7.58, "PBE0-D3(BJ)": 7.01, "r²SCAN-D4": 6.68, "B2GP-PLYP-D3(BJ)": 7.57}, "agreement": "They agree on its sign, and span 0.90 eV (12% of ωB97M-V's).", "of_which_eV": {"spin–orbit": 0.0}}, "adiabatic_ionisation_energy": {"eV": {"ωB97M-V": 7.04, "PBE0-D3(BJ)": 6.88, "r²SCAN-D4": 6.74, "B2GP-PLYP-D3(BJ)": 7.04}, "agreement": "They agree on its sign, and span 0.30 eV (4% of ωB97M-V's).", "of_which_eV": {"zero-point": -0.03, "spin–orbit": 0.0}}, "the_ion's_relaxation_from_the_neutral's_structure_in_ωB97M-V_eV": -0.51, "the_orbital_that_is_emptied_in_ωB97M-V": {"percent_on": {"N 2p": 73, "H 1s": 18}, "rms_radius_Å": 1.8, "without_that_electron_it_is_a": "doublet"}}, "attachment": {"adiabatic_electron_affinity": {"eV": {"ωB97M-V": 0.18, "PBE0-D3(BJ)": 0.34, "r²SCAN-D4": 0.42, "B2GP-PLYP-D3(BJ)": 0.26}, "agreement": "They agree on its sign, and span 0.24 eV (133% of ωB97M-V's).", "of_which_eV": {"zero-point": 0.08, "spin–orbit": 0.0}}, "anion's_vertical_detachment_energy": {"eV": {"ωB97M-V": 0.41, "PBE0-D3(BJ)": 0.56, "r²SCAN-D4": 0.56, "B2GP-PLYP-D3(BJ)": 0.49}, "agreement": "They agree on its sign, and span 0.15 eV (37% of ωB97M-V's).", "of_which_eV": {"spin–orbit": 0.0}}, "the_extra_electron's_orbital_in_the_relaxed_anion_in_ωB97M-V": {"percent_on": {"Sc 4s": 36, "Sc 3d": 30, "beyond the free atoms' filled and partly filled shells": 28}, "rms_radius_Å": 2.6, "without_that_electron_it_is_a": "singlet"}, "notes": ["At the neutral's structure, Sc(NMe2)3⁻ isn't bound in these calculations, so no vertical affinity is given."]}, "breaking": {"a_threshold_is": "The least energy that an electron has to bring, for two parts at rest in their lowest forms. An ion can appear later than that, since no barrier or rate of breaking is calculated, and attachment happens only at the molecule's resonances, which aren't calculated either. A negative threshold means that the step gives out energy. To break a bond into neutrals or an ion pair, an electron usually has to excite the molecule first, which can take several eV more than the energy given. Only the breaks that are listed were calculated, and another, such as one within a ligand or the loss of H2 or HX, may need less.", "breaks": [{"parts": [{"species": "Sc(NMe2)2", "name": "bis(dimethylamido)scandium", "spins": {"Sc(NMe2)2": "doublet", "Sc(NMe2)2⁺": "singlet", "Sc(NMe2)2⁻": "singlet"}, "in_ωB97M-V_eV": {"adiabatic ionisation energy": 5.26, "adiabatic electron affinity": 0.62}}, {"species": "NMe2", "name": "dimethylaminyl radical", "spins": {"NMe2": "doublet", "NMe2⁺": "singlet", "NMe2⁻": "singlet"}, "in_ωB97M-V_eV": {"adiabatic ionisation energy, to NMe2⁺ (rearranged)": 5.76, "adiabatic electron affinity": 0.47}, "notes": ["NMe2⁺ has 1 stretched or broken C–H bond (1.97 Å) and 1 new N–H contact at a bonding distance (1.02 Å).", "In the search's def2-SVP, the lowest form with the neutral's bonds is a triplet 3.2 eV higher, which may not be a minimum."]}], "thresholds": [{"bond dissociation energy at 0 K": "Sc(NMe2)3 → Sc(NMe2)2 + NMe2", "eV": {"ωB97M-V": 3.76, "PBE0-D3(BJ)": 3.56, "r²SCAN-D4": 3.5, "B2GP-PLYP-D3(BJ)": 3.79}, "agreement": "They agree on its sign, and span 0.29 eV (8% of ωB97M-V's).", "of_which_eV": {"zero-point": -0.11, "spin–orbit": 0.0}}, {"dissociative ionisation": "e⁻ + Sc(NMe2)3 → Sc(NMe2)2⁺ + NMe2 + 2 e⁻", "eV": {"ωB97M-V": 9.02, "PBE0-D3(BJ)": 8.86, "r²SCAN-D4": 8.71, "B2GP-PLYP-D3(BJ)": 9.09}, "agreement": "They agree on its sign, and span 0.38 eV (4% of ωB97M-V's).", "of_which_eV": {"zero-point": -0.09, "spin–orbit": 0.0}, "dissociation_energy_of_Sc(NMe2)3⁺_into_these_in_ωB97M-V_eV": 1.97}, {"dissociative ionisation": "e⁻ + Sc(NMe2)3 → Sc(NMe2)2 + NMe2⁺ (rearranged) + 2 e⁻", "eV": {"ωB97M-V": 9.52, "PBE0-D3(BJ)": 9.45, "r²SCAN-D4": 9.49, "B2GP-PLYP-D3(BJ)": 9.52}, "agreement": "They agree on its sign, and span 0.07 eV (1% of ωB97M-V's).", "of_which_eV": {"zero-point": 0.03, "spin–orbit": 0.0}, "dissociation_energy_of_Sc(NMe2)3⁺_into_these_in_ωB97M-V_eV": 2.47}, {"dissociative attachment": "e⁻ + Sc(NMe2)3 → Sc(NMe2)2⁻ + NMe2", "eV": {"ωB97M-V": 3.14, "PBE0-D3(BJ)": 3.08, "r²SCAN-D4": 3.06, "B2GP-PLYP-D3(BJ)": 3.22}, "agreement": "They agree on its sign, and span 0.16 eV (5% of ωB97M-V's).", "of_which_eV": {"zero-point": -0.16, "spin–orbit": 0.0}, "dissociation_energy_of_Sc(NMe2)3⁻_into_these_in_ωB97M-V_eV": 3.31}, {"dissociative attachment": "e⁻ + Sc(NMe2)3 → Sc(NMe2)2 + NMe2⁻", "eV": {"ωB97M-V": 3.29, "PBE0-D3(BJ)": 3.17, "r²SCAN-D4": 3.09, "B2GP-PLYP-D3(BJ)": 3.32}, "agreement": "They agree on its sign, and span 0.23 eV (7% of ωB97M-V's).", "of_which_eV": {"zero-point": -0.19, "spin–orbit": 0.0}, "dissociation_energy_of_Sc(NMe2)3⁻_into_these_in_ωB97M-V_eV": 3.47}, {"ion pair": "e⁻ + Sc(NMe2)3 → Sc(NMe2)2⁺ + NMe2⁻ + e⁻", "eV": {"ωB97M-V": 8.55, "PBE0-D3(BJ)": 8.46, "r²SCAN-D4": 8.31, "B2GP-PLYP-D3(BJ)": 8.63}, "agreement": "They agree on its sign, and span 0.32 eV (4% of ωB97M-V's).", "of_which_eV": {"zero-point": -0.16, "spin–orbit": 0.0}}]}], "notes": ["In ωB97M-V the lowest dissociative ionisation here is e⁻ + Sc(NMe2)3 → Sc(NMe2)2⁺ + NMe2 + 2 e⁻, at 9.02 eV. It's the lowest in the other methods too.", "In ωB97M-V the lowest dissociative attachment here is e⁻ + Sc(NMe2)3 → Sc(NMe2)2⁻ + NMe2, at 3.14 eV. It's the lowest in the other methods too."]}, "structures": [{"species": "Sc(NMe2)3", "spin": "singlet", "in_ωB97X-D3(BJ)": {"parts": [{"part": "Sc", "count": 1, "Hirshfeld_charge_e": 0.68}, {"part": "NMe2", "count": 3, "distances_Å": {"Sc–N": 2.002}, "Hirshfeld_charge_e": -0.23}], "angles_degrees": {"N–Sc–N": [120]}, "zero_point_energy_eV": 6.663, "atoms_Å": "Sc 0.000 0.000 0.000; C 2.993 -0.177 -0.602; N 1.841 -0.785 0.032; C 2.182 -2.029 0.692; H 3.804 0.035 0.125; H 2.720 0.784 -1.071; H 3.429 -0.822 -1.393; H 1.288 -2.491 1.143; H 2.611 -2.769 -0.014; H 2.927 -1.887 1.502; C -1.599 2.275 -1.267; N -0.482 1.361 -1.387; C 0.238 1.549 -2.629; H -2.116 2.138 -0.302; H -2.351 2.131 -2.070; H -1.275 3.335 -1.315; H 0.677 2.565 -2.714; H -0.416 1.406 -3.514; H 1.065 0.824 -2.718; C -1.039 -1.215 2.608; N -1.362 -0.579 1.348; C -2.791 -0.416 1.178; H -1.420 -0.637 3.475; H -1.466 -2.237 2.688; H 0.054 -1.304 2.734; H -3.020 0.041 0.199; H -3.328 -1.386 1.218; H -3.239 0.233 1.960"}}, {"species": "Sc(NMe2)3⁺", "spin": "doublet", "⟨S²⟩_in_ωB97M-V": 0.75, "starts_relaxed": {"by the learned potential": 28, "by DFT": 3}, "in_ωB97X-D3(BJ)": {"parts": [{"part": "Sc", "count": 1, "Hirshfeld_charge_e": 0.74, "Hirshfeld_spin": 0.02}, {"part": "NMe2", "count": 2, "distances_Å": {"Sc–N": 1.928}, "Hirshfeld_charge_e": -0.06, "Hirshfeld_spin": 0.0}, {"part": "NMe2", "count": 1, "distances_Å": {"Sc–N": 2.258}, "Hirshfeld_charge_e": 0.38, "Hirshfeld_spin": 0.95}], "angles_degrees": {"N–Sc–N": [108, 110, 121]}, "zero_point_energy_eV": 6.636, "atoms_Å": "Sc 0.000 0.000 0.000; C -2.736 1.091 1.153; N -1.844 0.546 0.147; C -2.458 0.372 -1.160; H -3.120 2.084 0.858; H -3.605 0.430 1.324; H -2.203 1.206 2.109; H -2.845 1.320 -1.576; H -3.289 -0.360 -1.151; H -1.715 -0.013 -1.899; C -1.091 -2.965 -0.583; N 0.112 -2.170 -0.614; C 1.312 -2.919 -0.884; H -1.934 -2.385 -0.183; H -0.942 -3.880 0.017; H -1.335 -3.291 -1.612; H 1.552 -3.536 0.004; H 1.167 -3.613 -1.730; H 2.164 -2.255 -1.083; C 2.580 0.182 0.870; N 1.248 0.276 1.442; C 1.229 0.589 2.858; H 3.171 -0.658 1.282; H 2.525 0.013 -0.234; H 3.164 1.111 1.001; H 1.743 -0.189 3.451; H 0.191 0.657 3.217; H 1.725 1.554 3.066"}}, {"species": "Sc(NMe2)3⁻", "spin": "doublet", "⟨S²⟩_in_ωB97M-V": 0.75, "starts_relaxed": {"by the learned potential": 28, "by DFT": 3}, "in_ωB97X-D3(BJ)": {"parts": [{"part": "Sc", "count": 1, "Hirshfeld_charge_e": 0.15, "Hirshfeld_spin": 0.84}, {"part": "NMe2", "count": 3, "distances_Å": {"Sc–N": 2.042}, "Hirshfeld_charge_e": -0.38, "Hirshfeld_spin": 0.05}], "angles_degrees": {"N–Sc–N": [110]}, "zero_point_energy_eV": 6.584, "atoms_Å": "Sc 0.000 0.000 0.000; C -2.614 -0.513 -1.669; N -1.338 -0.974 -1.195; C -0.997 -2.266 -1.731; H -2.839 0.486 -1.260; H -2.654 -0.429 -2.781; H -3.453 -1.189 -1.379; H -1.727 -3.060 -1.450; H -0.940 -2.269 -2.846; H -0.010 -2.596 -1.355; C -2.019 1.877 1.240; N -0.758 1.815 0.548; C -0.228 3.122 0.272; H -2.406 0.860 1.439; H -2.804 2.417 0.657; H -1.949 2.390 2.226; H -0.035 3.715 1.197; H 0.727 3.044 -0.275; H -0.915 3.739 -0.354; C 2.843 0.957 -0.360; N 1.759 0.262 -1.004; C 2.076 -0.100 -2.358; H 3.774 0.348 -0.300; H 2.574 1.226 0.678; H 3.118 1.904 -0.883; H 1.220 -0.610 -2.832; H 2.322 0.786 -2.992; H 2.954 -0.784 -2.428"}}], "run_times": ["ωB97X-D3(BJ) relaxations of a neutral species, with its vibrations, and its single points in four functionals and with spin–orbit coupling, and its ions at that structure, its Hartree–Fock orbitals and its dipole in small fields, in PySCF (28 atoms): 1,481 s on 16 vCPUs (AMD EPYC).", "search over the ions' shapes, conformers and spins, with the learned potential OrbMol-v2, 3 runs (9 to 28 atoms): 78 to 181 s each on 4 vCPUs (AMD EPYC).", "ωB97X-D3(BJ) relaxations of a cation, with its vibrations, and its single points in four functionals and with spin–orbit coupling, in PySCF (28 atoms): 2,053 s on 16 vCPUs (AMD EPYC).", "ωB97X-D3(BJ) relaxations of an anion, with its vibrations, and its single points in four functionals and with spin–orbit coupling, in PySCF (28 atoms): 3,916 s on 16 vCPUs (AMD EPYC).", "ωB97X-D3(BJ) relaxations of a neutral species, with its vibrations, and its single points in four functionals and with spin–orbit coupling, and its ions at that structure, its Hartree–Fock orbitals and its dipole in small fields, in PySCF (19 atoms): 1,132 s on 8 vCPUs (AMD EPYC).", "ωB97X-D3(BJ) relaxations of a cation, with its vibrations, and its single points in four functionals and with spin–orbit coupling, in PySCF (19 atoms): 589 s on 8 vCPUs (AMD EPYC).", "ωB97X-D3(BJ) relaxations of an anion, with its vibrations, and its single points in four functionals and with spin–orbit coupling, in PySCF (19 atoms): 1,490 s on 8 vCPUs (AMD EPYC).", "ωB97X-D3(BJ) relaxations of a neutral species, with its vibrations, and its single points in four functionals and with spin–orbit coupling, and its ions at that structure, its Hartree–Fock orbitals and its dipole in small fields, in PySCF (9 atoms): 333 s on 4 vCPUs (AMD EPYC).", "ωB97X-D3(BJ) relaxations of a cation, with its vibrations, and its single points in four functionals and with spin–orbit coupling, in PySCF (9 atoms): 185 s on 4 vCPUs (Intel Xeon).", "ωB97X-D3(BJ) relaxations of an anion, with its vibrations, and its single points in four functionals and with spin–orbit coupling, in PySCF (9 atoms): 236 s on 4 vCPUs (AMD EPYC)."]}